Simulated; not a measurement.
{"formula": "Ni2MnRhO6", "space_group": "R3", "property": "orbital make-up of the electronic states", "method": {"name": "r²SCAN+U (U = 2.4 eV on Ni and 1.7 eV on Mn), with Löwdin's projections of the states", "program": "our DFT code", "known_error": "In our tests on eleven compounds of Cr to Ni, VASP's U, which acts on other orbitals than our DFT code's, gave the d states 1 to 9 points more of the valence edge, in one made the lowest empty state another band's, and moved the d states' centre up by up to 0.4 eV and the anion's p down by up to 0.6 in the five where those were compared, while another choice of orbitals often changes a share by 10 to 60% of itself."}, "notes": ["Our DFT code projects the states on free atoms' orbitals, made orthogonal by Löwdin's method, and our own script averages over energy, so counts and shares are approximate.", "A shell's centre is the mean energy of the middle 80% of its filled states, over all its element's atoms, and its marks are the means around their 10% and 90% points. Its count includes its share of the bonds, so a formally empty shell has one too.", "What a shell has below the lowest energy that is counted, as in the 2s bands of N, O and F, is left out, so its count can be short.", "Energies are from the Fermi level, and states are counted down to −12 eV. A shell may have gaps between its marks, so its centre is a mean and needn't be a level. Weight in a distant band can pull a mark far out, and the centre too.", "The U lowers the filled states of the shell that it acts on and raises the empty ones, so these figures depend on its size.", "Densities of states are of both spins, and are converged to about 5%, except beside narrow peaks and in dips. Those at the Fermi level are averaged over about 0.1 eV, so beside a steep edge they take in its tail.", "The rest of the states lies in shells that aren't named, such as most elements' outer s, or in no orbital, as between the atoms. Most metals' empty p shells aren't projected on, so their neighbours' counts and shares take in part of that weight.", "The remaining notes are on the crystal's structure and ground state.", "r²SCAN+U can choose the wrong magnetic order, or give one to a crystal that really has none."], "caution": "The crystal's structure or ground state is in some doubt; see the notes after the results.", "values": {"filled_shells": {"Ni 3d": {"electrons_per_atom": 8.2, "centre_eV": -3.4, "lower_mark_eV": -6.3, "upper_mark_eV": -1.6}, "Mn 3d": {"electrons_per_atom": 4.8, "centre_eV": -4.7, "lower_mark_eV": -7.0, "upper_mark_eV": -1.9}, "Rh 4d": {"electrons_per_atom": 7.0, "centre_eV": -3.23, "lower_mark_eV": -6.8, "upper_mark_eV": -0.6}, "O 2p": {"electrons_per_atom": 5.0, "centre_eV": -4.21, "lower_mark_eV": -6.9, "upper_mark_eV": -1.3}}, "states_at_the_fermi_level_per_eV_per_atom": 0.42, "mean_states_per_eV_per_atom_in_ranges_from_the_fermi_level": {"−1.5 to 0 eV": 0.52, "−0.3 to 0 eV": 0.29, "0 to 0.3 eV": 0.33, "0 to 1.5 eV": 0.2}, "shares_at_the_fermi_level_percent": {"O 2p": 51, "Rh 4d": 31, "Ni 3d": 12, "Mn 3d": 3, "the rest": 3}, "states_at_the_fermi_level_per_eV_per_atom_of_its_element": {"Ni 3d": 0.26, "Mn 3d": 0.13, "Rh 4d": 1.28, "O 2p": 0.35}}, "structure": {"cell": {"a": 5.004, "c": 13.506}, "sites": [["Ni", "3a", 0, 0, 0], ["Ni", "3a", 0, 0, 0.4989], ["Mn", "3a", 0, 0, 0.1995], ["Rh", "3a", 0, 0, 0.6983], ["O", "9b", 0.032, 0.6834, 0.2674], ["O", "9b", 0.0379, 0.3614, 0.77]], "relaxed_in": "r²SCAN+U (U = 2.4 eV on Ni and 1.7 eV on Mn)", "starting_structure": "a calculated one from the Alexandria database"}, "ground_state": {"method": "r²SCAN+U", "program": "our DFT code", "energy_above_hull_meV_per_atom": 87, "magnetic_order": "ferrimagnetic"}, "notes_on_the_results": {"notes": ["Within 1.5 eV of the Fermi level the density of states, per eV and atom and averaged over about 0.1 eV, is highest (0.92) at −0.95 eV. It stays above half of that from −1.33 to −0.53 eV. Unaveraged, it is under 0.002, as in a gap or a very light band, from about +0.27 to +0.72 eV.", "The remaining notes are on the crystal's structure and ground state.", "The electrons with a U may settle in several states, and this is the lowest that a search found in this cell.", "The crystal comes out as a metal with its U, which suits insulators: a U favours moments, and an order of charges or orbitals that would open a gap can be missed.", "The ground state leaves out spin–orbit coupling, which is strong on Rh, and can change or remove the moments, and with them the order and any gap."]}, "run_times": {"this_property": ["Our DFT code, r²SCAN+U single point with density of states (10 atoms, 9×9×9 k-mesh, 16×16×16 k-mesh for the density of states, spin-polarised): 1.9 min on 16 vCPUs (AMD EPYC)."]}}